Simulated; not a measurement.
{"formula": "FeTi2O5", "space_group": "Cmcm", "property": "orbital make-up of the electronic states", "method": {"name": "r²SCAN+U (U = 2.5 eV on Fe and 1.4 eV on Ti), with Löwdin's projections of the states", "program": "our DFT code", "known_error": "In our tests on eleven compounds of Cr to Ni, VASP's U, which acts on other orbitals than our DFT code's, gave the d states 1 to 9 points more of the valence edge, in one made the lowest empty state another band's, and moved the d states' centre up by up to 0.4 eV and the anion's p down by up to 0.6 in the five where those were compared, while another choice of orbitals often changes a share by 10 to 60% of itself."}, "notes": ["Our DFT code projects the states on free atoms' orbitals, made orthogonal by Löwdin's method, and our own script averages over energy, so counts and shares are approximate.", "A shell's centre is the mean energy of the middle 80% of its filled states, over all its element's atoms, and its marks are the means around their 10% and 90% points. Its count includes its share of the bonds, so a formally empty shell has one too.", "What a shell has below the lowest energy that is counted, as in the 2s bands of N, O and F, is left out, so its count can be short.", "Energies are from the valence-band top, and states are counted down to −12 eV. A shell may have gaps between its marks, so its centre is a mean and needn't be a level. Weight in a distant band can pull a mark far out, and the centre too.", "The U lowers the filled states of the shell that it acts on and raises the empty ones, so these figures depend on its size.", "The shares of the highest filled and the lowest empty state are means over any states that are degenerate with them. Those within 0.3 eV can differ, since a flatter band nearby can outweigh that state.", "The rest of the states lies in shells that aren't named, such as most elements' outer s, or in no orbital, as between the atoms. Most metals' empty p shells aren't projected on, so their neighbours' counts and shares take in part of that weight.", "The remaining notes are on the crystal's structure and ground state.", "In our tests on oxides, the gap in r²SCAN with a U missed measured ones by 0.5 eV on average, and was about as often too wide as too narrow.", "r²SCAN+U can choose the wrong magnetic order, or give one to a crystal that really has none."], "caution": "The crystal's structure or ground state is in some doubt; see the notes after the results.", "values": {"filled_shells": {"Fe 3d": {"electrons_per_atom": 6.1, "centre_eV": -3.53, "lower_mark_eV": -6.2, "upper_mark_eV": -0.4}, "Ti 3d": {"electrons_per_atom": 1.9, "centre_eV": -4.97, "lower_mark_eV": -6.4, "upper_mark_eV": -2.7}, "O 2p": {"electrons_per_atom": 5.0, "centre_eV": -4.28, "lower_mark_eV": -6.2, "upper_mark_eV": -2.3}}, "shares_within_0.3_eV_of_the_valence_band_top_percent": {"Fe 3d": 85, "O 2p": 9, "Ti 3d": 5, "the rest": 1}, "shares_within_0.3_eV_of_the_conduction_band_bottom_percent": {"Ti 3d": 92, "O 2p": 5, "Fe 3d": 2, "the rest": 1}, "shares_of_the_highest_filled_state_percent": {"Fe 3d": 83, "O 2p": 13, "Ti 3d": 3, "the rest": 1}, "shares_of_the_lowest_empty_state_percent": {"Ti 3d": 96, "Fe 3d": 2, "O 2p": 2}}, "structure": {"cell": {"a": 3.739, "b": 9.825, "c": 10.13}, "sites": [["Fe", "4c", 0, 0.1917, 0.25], ["Ti", "8f", 0, 0.1338, 0.5666], ["O", "4c", 0, 0.7939, 0.25], ["O", "8f", 0, 0.0455, 0.1116], ["O", "8f", 0, 0.3137, 0.0583]], "relaxed_in": "r²SCAN+U (U = 2.5 eV on Fe and 1.4 eV on Ti)", "starting_structure": "a calculated one from the Materials Project"}, "ground_state": {"method": "r²SCAN+U", "program": "our DFT code", "energy_above_hull_meV_per_atom": 2, "magnetic_order": "antiferromagnetic"}, "notes_on_the_results": {"notes": ["The remaining notes are on the crystal's structure and ground state.", "The electrons with a U may settle in several states, and this is the lowest that a search found in this cell."]}, "run_times": {"this_property": ["Our DFT code, r²SCAN+U single point with density of states (32 atoms, 60 k-points, 528-point k-mesh for the density of states, spin-polarised): 3.1 min on 16 vCPUs (AMD EPYC)."]}}